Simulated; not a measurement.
{"formula": "SrAg3S3", "space_group": "R-3", "property": "plasma frequency and Fermi velocity", "method": {"name": "r²SCAN", "program": "The DFT code and BoltzTraP2 26.3.1", "known_error": "In our tests on 28 metals, its plasma frequencies missed the measured ones by 13% in the median and were mostly too high, most of all in the magnets Fe and FeSn, at 1.7 and 2.6 times the measured."}, "notes": ["BoltzTraP2 interpolated the bands from 332 irreducible k-points. The sums over the Fermi surface are at 300 K, without spin–orbit coupling. The plasma frequency is Drude's, unscreened. All electrons are taken to have one mean free path λ, which isn't calculated. Correlations that make electrons heavier are left out."], "values": {"plasma_frequency_eV": 2.04, "rms_fermi_velocity_1e5_m_per_s": 2.24, "resistivity_times_mean_free_path_1e-16_ohm_m2": 28.8, "lowest_plasma_frequency_eV": 1.3, "highest_plasma_frequency_eV": 2.32, "resistivity_times_mean_free_path_along_best_axis_1e-16_ohm_m2": 22.5, "resistivity_times_mean_free_path_along_worst_axis_1e-16_ohm_m2": 66.7}, "structure": {"cell": {"a": 7.285, "c": 21.285}, "sites": [["Ag", "18f", 0.0019, 0.318, 0.1203], ["Sr", "6c", 0, 0, 0.3336], ["S", "18f", 0.0013, 0.3454, 0.9149]], "relaxed_in": "r²SCAN", "starting_structure": "a calculated one from the Alexandria database"}, "ground_state": {"method": "r²SCAN", "program": "dft", "energy_above_hull_meV_per_atom": 101, "magnetic_order": "none"}, "notes_on_the_results": {"notes": ["The plasma frequency is 2.32 eV in the ab plane and 1.30 along c, with a root mean square of 2.04. On their own k-mesh, these sums have 0.74 states per eV and atom at the Fermi level.", "The resistivity times λ is 22.5 × 10⁻¹⁶ Ω m² in the ab plane and 66.7 along c, with a harmonic mean of 28.8."]}, "run_times": {"this_property": ["r²SCAN single point with band energies, 5 runs (14 atoms, 196 k-points): from 12 s (bands at 43 k-points) to 1.7 min (bands at 320 k-points) on 16 vCPUs, summing to 4.0 min.", "BoltzTraP2, band interpolation and Boltzmann transport, 3 runs (14 atoms, 5 bands): from 2 s (43 irreducible k-points) to 2 s (332 irreducible k-points) on 4 vCPUs (AMD EPYC), summing to 6 s.", "Together these used 65 vCPU-minutes."]}}